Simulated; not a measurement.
{"formula": "Ti2Pd2Cu2GaAl", "space_group": "P-4m2", "property": "electric field gradients and quadrupole couplings", "method": {"name": "r²SCAN", "program": "our DFT code", "known_error": "In our tests on 74 crystals, 83 quadrupole couplings of various elements lay typically 10% from the measured ones, and within 25% four times in five, though small ones can be far off."}, "notes": ["The gradients are for atoms at rest. Vzz is the tensor's principal value of largest size. A coupling is the size of eQVzz/h, for the isotope's tabulated quadrupole moment Q (Stone, IAEA, INDC(NDS)-0833, 2021). A site's number counts its element's sites in the structure's order.", "The gradient at Pd is what is left of large parts that cancel. In our repeats of gradients over 0.3 × 10²¹ V/m² that passed our other checks, our DFT code's and VASP's sizes differed by over a quarter at 3 of 36 sites of Pd and 12 of 55 of Pt."], "caution": "Some of these results are doubtful; see the notes after them.", "values": {"sites": {"Ti1": {"Vzz_1e21_V_per_m2": -1.0, "asymmetry": 0.0, "isotope": "49Ti", "quadrupole_coupling_size_MHz": 5.96, "highest_NQR_line_MHz": 1.28}, "Ti2": {"Vzz_1e21_V_per_m2": 1.15, "asymmetry": 0.0, "isotope": "49Ti", "quadrupole_coupling_size_MHz": 6.85, "highest_NQR_line_MHz": 1.47}, "Pd": {"Vzz_1e21_V_per_m2": 0.67, "asymmetry": 0.92, "isotope": "105Pd", "quadrupole_coupling_size_MHz": 10.8, "highest_NQR_line_MHz": 2.88}, "Cu": {"Vzz_1e21_V_per_m2": -0.25, "asymmetry": 0.5, "Vzz_axis": "at right angles to c", "isotope": "63Cu", "quadrupole_coupling_size_MHz": 1.33, "highest_NQR_line_MHz": 0.691}, "Ga": {"Vzz_1e21_V_per_m2": 0.38, "asymmetry": 0.0, "isotope": "69Ga", "quadrupole_coupling_size_MHz": 1.56, "highest_NQR_line_MHz": 0.779}, "Al": {"Vzz_1e21_V_per_m2": -0.01}}}, "structure": {"cell": {"a": 4.307, "c": 6.122}, "sites": [["Ti", "1a", 0, 0, 0], ["Ti", "1c", 0.5, 0.5, 0.5], ["Pd", "2g", 0, 0.5, 0.2543], ["Cu", "2g", 0, 0.5, 0.7489], ["Ga", "1b", 0.5, 0.5, 0], ["Al", "1d", 0, 0, 0.5]], "relaxed_in": "r²SCAN", "starting_structure": "a calculated one from the Open Quantum Materials Database"}, "ground_state": {"method": "r²SCAN", "program": "our DFT code", "energy_above_hull_meV_per_atom": 19, "magnetic_order": "none"}, "notes_on_the_results": {"notes": ["At Cu, a coarser mesh of k-points changes the gradient by 6%.", "By Löwdin's projections, Cu's d orbitals hold 9.71 electrons, and dxy + dx²−y² − (dxz + dyz)/2 − dz² is 0.00, with z along the axis of Vzz. These counts move charge from anions to cations, so they compare only between sites with like neighbours, and to about 0.03 electron. A positive imbalance makes Vzz more positive, but uneven p orbitals, which aren't counted, often outweigh it.", "At Ti1, Ti2, Pd, Ga and Al, a coarser mesh of k-points may change the gradient by up to a quarter, or by 0.04 × 10²¹ V/m² where it is small.", "At Al the asymmetry comes out as 0.00, and 27Al's coupling and highest NQR line as 0.029 and 0.009 MHz. Only Vzz is given as a value, and it shows only that the gradient is near zero, since in a metal so small a one may be mostly the k-mesh's noise.", "Where the asymmetry is near 1, Vzz's sign and axis say little."]}, "run_times": {"this_property": ["Our DFT code, r²SCAN single point with electric field gradients (8 atoms, 3,528 k-points): 27 s on 16 vCPUs (AMD EPYC).", "Our DFT code, r²SCAN single point with electric field gradients (8 atoms, 1,694 k-points): 51 s on 4 vCPUs (AMD EPYC).", "Our DFT code, r²SCAN single point (8 atoms, 768 k-points): 36 s on 4 vCPUs (AMD EPYC).", "Together these used 13 vCPU-minutes."]}}